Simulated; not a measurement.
{"fragment": "CCHCHCHCC", "formula": "C6H3", "face": "RuAl(100)", "about": "Part of a network of reactions for the thermal atomic layer deposition of RuAl on itself. The slab was cut from the crystal at rev-vdW-DF2's lattice (a = 2.993 Å), and is 8.8 Å thick, with its lowest 57% of atoms held and Al outermost. In rev-vdW-DF2 it had the lowest surface energy of 8 endings of 5 low-index faces that aren't polar, each in its smallest cell, at chemical potentials midway between those of the film's equilibria with its two neighbouring solids. In rev-vdW-DF2's tests of this slab with Cl, CO and an adatom, a finer k-mesh than the energies' moved an energy of adsorption by up to 0.02 eV (0.9%), a wider cell (where the site was the same) by 0.02 eV (0.9%), and more held layers by 0.02 eV (1.2%), where the percentages are of those energies' mean size.", "method": "Plane-wave PAW DFT. rev-vdW-DF2 made the structures and vibrations, from starts that learned potentials proposed, and r²SCAN+rVV10, optB88-vdW and RPBE are single points on those structures. optB88-vdW is close kin to rev-vdW-DF2, so their agreement shows little, and RPBE has no dispersion, so it binds large fragments too weakly. A star marks what is adsorbed. Each fragment is alone in its cell on a clean face, where a film that grows is crowded and rough. Energies are electronic, with no zero-point energy unless they say so. The slab is Al48Ru36, with its lowest 48 atoms held, in a cell of 1.07 nm² by 25 Å, with a dipole correction. Its k-mesh is 2×2 shifted for structures and 3×3 for energies, which are extrapolated from a Gaussian smearing of 0.2 eV. Each energy had a search for lower electronic states. rev-vdW-DF2's also tested for a magnet, and the other methods have spin only where it found one. Free molecules and solids were relaxed in rev-vdW-DF2 too, in cells and meshes of their own, and each method has one cutoff for them and the slab. Atoms count as bonded within 1.22 times the sum of their covalent radii plus 0.1 Å, and hollows of different stacking aren't told apart. Wavenumbers are with the slab held still, so by the reduced mass the stretch of a bond to one of its atoms is too low, by up to about half where that atom is much the lighter.", "search": "The learned potential PET-MAD relaxed 112 starts, which were made by docking it at random sites. It then tried 96 changes to the lowest. Another learned potential relaxed 144 more starts. DFT relaxed 5 of the proposed structures.", "known_errors": ["Against 9 binding energies of H, O and small molecules on Ru, Rh and Ir, derived from measurements, the mean absolute error was 0.33 eV (29% of the mean size) in rev-vdW-DF2, 0.49 (43%) in r²SCAN+rVV10, 0.33 (29%) in optB88-vdW and 0.29 (25%) in RPBE. In rev-vdW-DF2, all of them were too strong. RPBE's error is mostly that of NH₃ and two alkanes, which it binds too weakly or not at all. In rev-vdW-DF2, 7 differences between them of over 0.2 eV (0.61 on average) were 25% off, and 100% had the right sign. So rev-vdW-DF2 missed our pass mark (0.2 eV and 25%, with differences under 50% off and 85% right in sign). Trends between faces are barely tested. No measured case had a halogen, a precursor or a large ligand, or was on Mo or a compound.", "A random 75 early fragments were searched again, about three times as hard and from another seed. In rev-vdW-DF2 that found a state over 0.1 eV lower (3% of a mean formation energy) in 6 of them, by at most 0.8 eV. The larger ones among them had had about 50 to 65 starts on PET-MAD, where later ones have 112."], "first_starts_that_became_something_else_on_PET-MAD": {"cyclo[CCCCHCHCH]*": 5, "cyclo[C(C)CCHCHCH]*": 3, "cyclo[CCH(CC)CHCH]*": 2, "CHCCHCHCC*": 1, "others": 2}, "formation_energy_eV": {"reaction": "6 CH4(g) → CCHCHCHCC* + 10.5 H2(g)", "rev-vdW-DF2": 8.76, "r²SCAN+rVV10": 9.92, "optB88-vdW": 8.65, "RPBE": 10.53, "range": "1.88 eV, 20% of their mean size (1.27 eV without RPBE)", "signs": "agree"}, "in_rev-vdW-DF2": {"bonded": "C to 2 Al and 1 Ru; C to 2 Al; C to 1 Al (×2); C to 3 Al and 1 Ru", "bonds_to_the_slab_Å": {"C1–Al(s)": [1.96, 1.99], "C1–Ru(s)": [2.4], "C2–Al(s)": [2.07, 2.35], "C3–Al(s)": [2.17], "C7–Al(s)": [2.44], "C9–Al(s)": [1.91, 2.25, 2.32], "C9–Ru(s)": [2.19]}, "own_bonds_Å": {"C1–C2": 1.4, "C2–C3": 1.48, "C3–H4": 1.1, "C3–C5": 1.4, "C5–H6": 1.09, "C5–C7": 1.41, "C7–H8": 1.1, "C7–C9": 1.42}, "bader_charge_e": -3.9, "bader_charges_e": {"C1": -1.32, "C2": -0.68, "C3": -0.37, "H4": 0.02, "C5": -0.05, "H6": 0.02, "C7": -0.2, "H8": 0.01, "C9": -1.34}, "work_function_eV": {"clean": 3.36, "with_it": 3.69}, "d_band_centre_of_the_bonded_atoms_when_clean_eV": -1.24, "largest_move_of_a_slab_atom_Å": 0.28, "wavenumbers_cm-1": "145 192 267 269 303 336 373 398 461 507 568 639 738 797 816 896 932 1050 1173 1197 1262 1329 1408 1446 2947 3006 3045", "poses_and_their_eV_above_it_on_the_structures_mesh": [["C to 2 Al and 1 Ru; C to 2 Al; C to 1 Al (×2); C to 3 Al and 1 Ru", 0.0], ["C to 2 Al and 1 Ru; C to 2 Al; C to 1 Al; C to 3 Al and 1 Ru", 0.14], ["C to 2 Al and 1 Ru (×2); C to 1 Al (×2)", 0.3], ["C to 2 Al; C to 1 Al (×2); C to 4 Al and 1 Ru", 0.51], ["C to 3 Al and 1 Ru; C to 2 Al; C to 1 Al; C to 4 Al and 1 Ru", 0.68]], "structure_Å": "C1 0.00 0.00 1.09; C2 1.13 -0.77 1.38; C3 2.25 -0.15 2.11; H4 1.98 0.80 2.59; C5 3.42 -0.76 2.58; H6 3.95 -0.29 3.41; C7 3.91 -1.98 2.06; H8 4.55 -2.57 2.74; C9 3.40 -2.58 0.88; Ru(s) 0.71 -0.42 -1.16; Al(s) 0.22 1.73 0.13; Al(s) -1.50 -0.81 0.12; Al(s) 2.86 0.11 0.05; Al(s) 1.17 -2.52 0.26; Al(s) 5.26 -1.63 0.06; Ru(s) 3.17 -2.05 -1.23; Al(s) 3.62 -4.30 0.05"}, "run_times": ["a search for a fragment's poses with the learned potential PET-MAD (93 atoms): 490 s on 16 vCPUs (AMD EPYC).", "relaxations with a learned potential, and not DFT (93 atoms): 23 s on one shared H100.", "rev-vdW-DF2 relaxation of a slab, 6 runs (84 to 93 atoms): 28 to 127 s each on 16 vCPUs (AMD EPYC).", "rev-vdW-DF2 single point on a slab, with a search for lower electronic states, 3 runs (84 to 93 atoms): 19 to 354 s each on 16 vCPUs (AMD EPYC).", "r²SCAN+rVV10 single point on a slab, with a search for lower electronic states, 2 runs (84 to 93 atoms): 89 to 153 s each on 16 vCPUs (AMD EPYC).", "optB88-vdW single point on a slab, with a search for lower electronic states, 2 runs (84 to 93 atoms): 42 to 59 s each on 16 vCPUs (AMD EPYC).", "RPBE single point on a slab, with a search for lower electronic states, 2 runs (84 to 93 atoms): 21 to 44 s each on 16 vCPUs (AMD EPYC).", "rev-vdW-DF2 force constants of an adsorbate by finite differences in the DFT code, 2 runs (93 atoms): 302 to 431 s each on 16 vCPUs (AMD EPYC)."]}